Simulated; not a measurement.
{"fragment": "HCN", "formula": "CHN", "face": "W(110)", "about": "Part of a network of reactions for the thermal atomic layer deposition of W on itself. The slab was cut from the crystal at rev-vdW-DF2's lattice (a = 3.172 Å), and is 6.7 Å thick, with its lowest 50% of atoms held. In rev-vdW-DF2's tests of this slab with Cl, CO and an adatom, a finer k-mesh than the energies' moved an energy of adsorption by up to 0.04 eV (2.1%), a wider cell (where the site was the same) by 0.010 eV (0.5%), and more held layers by 0.02 eV (0.8%), where the percentages are of those energies' mean size.", "method": "Plane-wave PAW DFT. rev-vdW-DF2 made the structures and vibrations, from starts that learned potentials proposed, and r²SCAN+rVV10, optB88-vdW and RPBE are single points on those structures. optB88-vdW is close kin to rev-vdW-DF2, so their agreement shows little, and RPBE has no dispersion, so it binds large fragments too weakly. A star marks what is adsorbed. Each fragment is alone in its cell on a clean face, where a film that grows is crowded and rough. Energies are electronic, with no zero-point energy unless they say so. The slab is W64, with its lowest 32 atoms held, in a cell of 1.14 nm² by 22.5 Å, with a dipole correction. Its k-mesh is 3×3 for structures and 3×3 for energies, which are extrapolated from a Gaussian smearing of 0.2 eV. Each energy had a search for lower electronic states. rev-vdW-DF2's also tested for a magnet, and the other methods have spin only where it found one. Free molecules and solids were relaxed in rev-vdW-DF2 too, in cells and meshes of their own, and each method has one cutoff for them and the slab. Atoms count as bonded within 1.22 times the sum of their covalent radii plus 0.1 Å, and hollows of different stacking aren't told apart. Wavenumbers are with the slab held still, so by the reduced mass the stretch of a bond to one of its atoms is too low, by up to about half where that atom is much the lighter.", "search": "The learned potential PET-MAD relaxed 40 starts, which were made by docking it at random sites. It then tried 16 changes to the lowest. Another learned potential relaxed 96 more starts. DFT relaxed 2 of the proposed structures.", "known_errors": ["Against 9 binding energies of H, O and small molecules on Ru, Rh and Ir, derived from measurements, the mean absolute error was 0.33 eV (29% of the mean size) in rev-vdW-DF2, 0.49 (43%) in r²SCAN+rVV10, 0.33 (29%) in optB88-vdW and 0.29 (25%) in RPBE. In rev-vdW-DF2, all of them were too strong. RPBE's error is mostly that of NH₃ and two alkanes, which it binds too weakly or not at all. In rev-vdW-DF2, 7 differences between them of over 0.2 eV (0.61 on average) were 25% off, and 100% had the right sign. So rev-vdW-DF2 missed our pass mark (0.2 eV and 25%, with differences under 50% off and 85% right in sign). Trends between faces are barely tested. No measured case had a halogen, a precursor or a large ligand, or was on Mo or a compound.", "A random 75 early fragments were searched again, about three times as hard and from another seed. In rev-vdW-DF2 that found a state over 0.1 eV lower (3% of a mean formation energy) in 6 of them, by at most 0.8 eV. The larger ones among them had had about 50 to 65 starts on PET-MAD, where later ones have 112."], "first_starts_that_became_something_else_on_PET-MAD": {"CN* + H*": 1}, "adsorption_energy_eV": {"reaction": "HCN(g) → HCN*", "rev-vdW-DF2": -3.62, "r²SCAN+rVV10": -4.06, "optB88-vdW": -3.44, "RPBE": -2.87, "range": "1.19 eV, 34% of their mean size (0.62 eV without RPBE)", "signs": "agree"}, "formation_energy_eV": {"reaction": "CH4(g) + NH3(g) → HCN* + 3 H2(g)", "rev-vdW-DF2": -0.41, "r²SCAN+rVV10": -0.47, "optB88-vdW": -0.34, "RPBE": 0.33, "range": "0.80 eV, 206% of their mean size (0.13 eV without RPBE)", "signs": "differ, but only by RPBE's"}, "desorption": {"about": "Whole, by detailed balance with an ideal gas, assuming that every collision sticks with no barrier, on 15 sites a nm². It may react sooner. The adsorbate's atoms vibrate harmonically on a rigid slab, with imaginary modes and those under 50 cm⁻¹ raised to that, which understates the entropy of what is loosely bound.", "°C": [200, 300, 400], "rev-vdW-DF2_zero_point_change_on_adsorbing_eV": 0.06, "free_energy_of_adsorption_at_10_Pa_eV": {"rev-vdW-DF2": [-2.36, -2.1, -1.84], "r²SCAN+rVV10": [-2.8, -2.54, -2.28], "optB88-vdW": [-2.18, -1.92, -1.66], "RPBE": [-1.61, -1.34, -1.09]}, "log10_rate_constant_per_s": {"rev-vdW-DF2": [-20.9, -14.3, -9.6], "r²SCAN+rVV10": [-25.6, -18.1, -12.9], "optB88-vdW": [-19.0, -12.7, -8.3], "RPBE": [-12.9, -7.7, -4.0], "range": [12.7, 10.4, 8.9], "range_without_RPBE": [6.6, 5.4, 4.6]}}, "in_rev-vdW-DF2": {"bonded": "C to 3 W; N to 3 W", "bonds_to_the_slab_Å": {"C1–W(s)": [2.2, 2.31, 2.31], "N3–W(s)": [2.01, 2.18, 2.18]}, "own_bonds_Å": {"C1–H2": 1.1, "C1–N3": 1.39}, "bader_charge_e": -1.43, "bader_charges_e": {"C1": -0.21, "H2": 0.08, "N3": -1.29}, "work_function_eV": {"clean": 5.02, "with_it": 4.84}, "d_band_centre_of_the_bonded_atoms_when_clean_eV": 0.0, "largest_move_of_a_slab_atom_Å": 0.09, "wavenumbers_cm-1": "305 326 348 457 489 775 1062 1161 2943", "poses_and_their_eV_above_it_on_the_structures_mesh": [["C to 3 W; N to 3 W", 0.0], ["C to 3 W; N to 3 W", 0.62]], "structure_Å": "C1 0.00 0.00 1.54; H2 0.26 -0.18 2.59; N3 -1.12 0.79 1.30; W(s) -1.46 -0.96 0.03; W(s) 1.32 -0.93 0.05; W(s) 0.41 1.70 0.03; W(s) -2.41 1.71 0.06"}, "run_times": ["a search for a fragment's poses with the learned potential PET-MAD (67 atoms): 98 s on 16 vCPUs (AMD EPYC).", "relaxations with a learned potential, and not DFT (67 atoms): 11 s on one shared H100.", "rev-vdW-DF2 relaxation of a slab, 3 runs (64 to 67 atoms): 78 to 204 s each on 16 vCPUs (Intel Xeon).", "rev-vdW-DF2 single point on a slab, with a search for lower electronic states, 3 runs (64 to 67 atoms): 35 to 396 s each on 16 vCPUs (AMD EPYC, Intel Xeon).", "r²SCAN+rVV10 single point on a slab, with a search for lower electronic states, 2 runs (64 to 67 atoms): 162 to 196 s each on 16 vCPUs (AMD EPYC, Intel Xeon).", "optB88-vdW single point on a slab, with a search for lower electronic states, 2 runs (64 to 67 atoms): 62 to 75 s each on 16 vCPUs (AMD EPYC, Intel Xeon).", "RPBE single point on a slab, with a search for lower electronic states, 2 runs (64 to 67 atoms): 36 to 108 s each on 16 vCPUs (AMD EPYC, Intel Xeon).", "rev-vdW-DF2 force constants of an adsorbate by finite differences in the DFT code (67 atoms): 416 s on 16 vCPUs (AMD EPYC)."]}